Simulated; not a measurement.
{"formula": "PtSn", "space_group": "P6_3/mmc", "property": "phonon-limited electrical resistivity", "method": {"name": "Harmonic phonons and their coupling to the electrons by linear response in PBEsol, with spin–orbit coupling, and then the Boltzmann equation, whose result our own script scales to the converged plasma energy", "program": "dft", "known_error": "In our tests on 16 heavy metals it gave 0.6 to 1.3 times the measured resistivities, and typically 0.85 times."}, "notes": ["The mesh of phonons stands for a supercell 12 Å wide. The electrons' smearing of 0.4 eV, with which the phonons were calculated, can hide a weak charge-density wave. For the sums over the Fermi surface, the phonons and their coupling were interpolated onto a much denser mesh.", "The resistivity that is given without an axis is the inverse of the conductivity's mean over directions, the mean free path is a mean too, and the plasma energy a root mean square.", "The wire is a square one along the best of three directions at right angles, whose walls scatter every electron diffusely. Wires in other directions may differ: in our two tests on cubic metals, they gave up to 7% more in NiAl, and about twice as much in ReO₃.", "In our tests on 19 superconductors, which were without spin–orbit coupling, λ in PBEsol missed the value inferred from experiment by a factor of 1.4 on average.", "It's in PBEsol since the DFT code's linear response in r²SCAN doesn't take spin–orbit coupling."], "caution": "Some of these results are doubtful; see the notes after them.", "structure": {"cell": {"a": 4.137, "c": 5.475}, "sites": [["Pt", "2a", 0, 0, 0], ["Sn", "2c", "1/3", "2/3", 0.25]], "relaxed_in": "r²SCAN", "starting_structure": "a measured one from the Crystallography Open Database"}, "values": {"resistivity_300K_microohm_cm": 8.7, "resistivity_by_axis_300K_microohm_cm": {"a": 7.0, "c": 16}, "resistivity_rise_300K_percent_per_K": 0.34, "resistivity_77K_microohm_cm": 1.8, "resistivity_of_8nm_wire_along_best_of_three_axes_300K_microohm_cm": 17, "current_weighted_mean_free_path_300K_nm": 13, "drude_lifetime_300K_fs": 12, "electronic_thermal_conductivity_by_wiedemann_franz_300K_W_per_m_K": 84, "plasma_energy_eV": 7.0, "plasma_energy_by_axis_eV": {"a": 7.7, "c": 5.4}, "root_mean_square_fermi_speed_1e6_m_per_s": 1.01, "states_of_both_spins_at_fermi_level_per_eV_per_atom": 0.36, "electron_phonon_coupling_lambda": 0.37, "transport_electron_phonon_coupling": 0.36, "phonon_energy_below_which_half_of_the_transport_coupling_lies_meV": 8.5, "phonon_energy_below_which_half_of_the_resistivity_at_77K_lies_meV": 8.1}, "ground_state": {"method": "r²SCAN", "program": "dft", "energy_above_hull_meV_per_atom": 0, "magnetic_order": "none"}, "notes_on_the_results": {"notes": ["The values aren't for the structure given, but for the one to which it relaxes again in PBEsol without spin–orbit coupling, where its volume is 1.3% smaller.", "In μΩ cm, the resistivity is 1207 times the transport coupling, λ_tr, over the square of the plasma energy in eV, times 0.98 for how fully 300 K excites the phonons, and times 0.98 for the rest: the current favours the states that scatter least, and the bands change within kT of the Fermi level. The rise with temperature and the value at 77 K are by Ziman's formula, which at 77 K lay 10 to 80% above the full Boltzmann equation in our tests.", "The mean free path isn't scaled to the converged plasma energy, and its convergence with the mesh for the Fermi surface wasn't checked. With an eighth of the points on the mesh for the Fermi surface, the resistivity comes out 2% higher, and the wire's differs by 4%. The full mesh's density of states is within 3% of the converged one. The phonons' own mesh wasn't refined. The phonons were calculated directly at none of the wavevectors that would double the primitive cell, so an instability there could be missed."]}, "run_times": {"this_property": ["PBEsol single point (4 atoms, 180 k-points): 3 s on 4 vCPUs (Intel Xeon 6975P-C).", "PBEsol relaxation, 2 runs (4 atoms, 5 steps): 5 s (567 k-points) and 23 s (3,072 k-points) on 4 vCPUs.", "PBEsol+SOC DFPT electron–phonon coupling with its ground state, Boltzmann resistivity and Eliashberg equations (4 atoms, 9×9×9 k-mesh, 3×3×3 q-mesh, 20×20×20 fine k- and q-mesh): 34 min on 60 vCPUs (Intel Xeon).", "Together these used 34 vCPU-hours."]}}